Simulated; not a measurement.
{"formula": "Sr2SbCl", "space_group": "I4_1/amd", "property": "spin–orbit splittings at the band edges", "method": {"name": "r²SCAN with spin–orbit coupling", "program": "dft", "known_error": "In our tests on 11 semiconductors with no atom heavier than tellurium, r²SCAN's split-off energies were typically 5% under the measured ones (in Carrier and Wei, arXiv:cond-mat/0403409), while its gaps are usually too narrow, and its spin splittings have had only one test against measurement (Sakano et al., arXiv:1205.3005)."}, "notes": ["The bands, and so the gap, were made self-consistent with spin–orbit coupling, with no atom moved.", "The crystal has an inversion, which with time reversal keeps every level twofold, so no band's spins are split.", "Coordinates of k are in the reciprocal axes of the conventional cell.", "The remaining notes are on the crystal's structure and ground state.", "Without spin–orbit coupling, a narrow gap in r²SCAN+rVV10 of a compound of Sb, Te, Hg or Tl can be too wide as well as too narrow."], "values": {"r²SCAN_gap_without_the_coupling_eV": 1.08, "r²SCAN_gap_with_the_coupling_eV": 1.05, "valence_top_at": "near k = (0.01, 0.01, 1)", "conduction_bottom_at": "Γ", "valence_spin_splitting_meV": 0, "valence_spin_splitting_coefficient_α_eV_Å": 0, "conduction_spin_splitting_meV": 0, "conduction_spin_splitting_coefficient_α_eV_Å": 0}, "structure": {"origin_choice": 2, "cell": {"a": 6.452, "c": 13.061}, "sites": [["Sr", "8e", 0, 0.25, 0.1216], ["Sb", "4a", 0, 0.75, 0.125], ["Cl", "4b", 0, 0.25, 0.375]], "relaxed_in": "r²SCAN+rVV10", "starting_structure": "a calculated one from the Alexandria database"}, "ground_state": {"method": "r²SCAN+rVV10", "program": "dft", "energy_above_hull_meV_per_atom": 71, "magnetic_order": "none"}, "notes_on_the_results": {"notes": ["Without the coupling, neither edge is a threefold level that lies clear of the other bands, so no split-off energy is given."]}, "run_times": {"this_property": ["r²SCAN single point, 2 runs (8 atoms): 6 s (32 k-points) and 8 s (147 k-points) on 4 vCPUs (Intel Xeon).", "r²SCAN single point with band energies, 2 runs (8 atoms, 32 k-points): 7 s (bands at 6 k-points) and 18 s (bands at 40 k-points) on 4 vCPUs (Intel Xeon).", "r²SCAN+SOC single point with band energies (8 atoms, 32 k-points, with a search for the band edges over many further k-points): 8 s on 16 vCPUs (AMD EPYC).", "Together these used 4.7 vCPU-minutes."]}}